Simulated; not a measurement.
{"formula": "MnTaNbO6", "space_group": "P2_12_12", "property": "band gap", "method": {"name": "HSE06, without phonons or spin–orbit coupling, but for the values that name the coupling", "program": "dft", "known_error": "In our tests on 44 magnetic insulators of 3d metals, HSE06 missed the measured gap, mostly an edge of absorption, by 0.7 eV on average, and was usually too wide."}, "notes": ["The least direct gap is taken within one spin.", "HSE06's band edges were sought on its k-mesh, at points where the ground state's bands lie at or near their edges, and where its own levels pointed to a narrower gap. So a place that symmetry doesn't fix is usually taken from those bands, and is only rough.", "Excitations within a partly filled d shell can absorb light far below this gap.", "That is with the moments along c, and is only an estimate, since a magnet's band edges may be other states in the two methods.", "Coordinates of k are in the reciprocal axes of the conventional cell.", "The remaining notes are on the crystal's structure and ground state.", "r²SCAN+U can choose the wrong magnetic order, or give one to a crystal that really has none."], "structure": {"cell": {"a": 5.086, "b": 14.456, "c": 5.786}, "sites": [["Mn", "2a", 0, 0, 0.069], ["Mn", "2b", 0, 0.5, 0.5806], ["Ta", "4c", 0.0115, 0.3368, 0.0742], ["Nb", "4c", 0.0118, 0.1612, 0.5677], ["O", "4c", 0.1548, 0.4178, 0.8695], ["O", "4c", 0.1542, 0.0815, 0.3647], ["O", "4c", 0.1587, 0.7436, 0.3774], ["O", "4c", 0.1647, 0.7549, 0.8788], ["O", "4c", 0.1903, 0.4008, 0.351], ["O", "4c", 0.19, 0.0991, 0.8469]], "relaxed_in": "r²SCAN+U (U = 1.7 eV on Mn)", "starting_structure": "a calculated one from the Materials Project"}, "values": {"band_gap_eV": 3.66, "gap_type": "between opposite spins", "valence_top_at": "zone-boundary point k = (0.5, 0.5, 0)", "conduction_bottom_at": "near k = (0.33, 0, 0)", "least_direct_gap_eV": 3.71, "least_direct_gap_at": "near k = (0.39, 0, 0)", "band_gap_with_spin_orbit_eV": 3.65, "sizes_of_the_largest_moments_within_atomic_spheres_μB": {"Mn": 4.24}}, "ground_state": {"method": "r²SCAN+U", "program": "dft", "energy_above_hull_meV_per_atom": 0, "band_gap_eV": 2.73, "band_gap_with_spin_orbit_eV": 2.72, "magnetic_order": "ferrimagnetic"}, "notes_on_the_results": {"notes": ["The valence top is in the spin of the positive moments, and the conduction bottom in the other.", "At their nearest, the two edges' k-points lie 0.30 Å⁻¹ apart.", "The gap with spin–orbit coupling is HSE06's, less the 0.01 eV that the coupling takes from the gap in r²SCAN+U on this structure.", "The remaining notes are on the crystal's structure and ground state.", "Its opposed Mn moments are equal, as in an antiferromagnet, and it counts as ferrimagnetic only because no symmetry relates their sites."]}, "run_times": {"this_property": ["HSE06 single point with band energies (36 atoms, 18 k-points, bands at 7 k-points, spin-polarised): 2.0 min on 16 vCPUs (AMD EPYC)."]}}